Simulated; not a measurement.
{"formula": "YCuS2", "space_group": "P3m1", "property": "relaxed structure and formation energy", "method": {"name": "r²SCAN", "program": "dft", "known_error": "On compounds other than oxides and halides in our tests, it missed measured formation enthalpies by 0.06 eV per atom and volumes by 1.6% on average. Its competing phases and elements may have used any of our builds. Put on one zero, their energies agreed within 0.13 meV per atom in nine of ten, but about one magnetic run in fifty ended in another state."}, "notes": ["A learned potential took the relaxation's first steps, and DFT finished it. No distortion of lower symmetry was looked for, except any that an order of spins or orbitals brings, so the crystal may be unstable against one.", "The hull is built from a list of measured and predicted phases of these elements, in the same method. Most of those were relaxed by a learned potential and then loosely by DFT, which in a few left the potential's cell as it was.", "In our tests the cohesive energies of 22 transition metals missed by 0.4 eV per atom on average, and a compound carries its elements' errors in proportion.", "A label such as S1 counts that element's sites, in the structure's order.", "The formation energy is relative to hcp Y (ferromagnetic in r²SCAN, unlike the real metal; the moments lower that metal by about 40 meV per Y atom), fcc Cu and orthorhombic S₈.", "r²SCAN puts Cu's and Ag's filled d levels too high, so such a compound's gap is typically 0.6 to 1.1 eV too narrow, and can close."], "values": {"formation_energy_eV_per_atom": -1.598, "energy_above_hull_meV_per_atom": 5, "cohesive_energy_eV_per_atom": 5.08, "band_gap_eV": 1.58, "gap_is_direct": false, "least_direct_gap_eV": 2.25, "density_g_per_cm3": 4.44, "volume_Å3_per_atom": 20.25, "magnetic_order": "none", "dimensions_of_bonding": 3, "is_polar": true, "nearest_neighbours_Å": {"Cu–S": 2.29, "Y–S": 2.67}, "neighbours": {"Y": "6 S (3 at 2.67 and 3 at 2.81 Å) and 3 Cu at 3.29 Å [YS₆ octahedron]", "Cu": "4 S (1 at 2.29 and 3 at 2.37 Å) and 3 Y at 3.29 Å [CuS₄ tetrahedron]", "S1": "1 Cu at 2.29 Å and 3 Y at 2.67 Å", "S2": "3 Cu at 2.37 Å and 3 Y at 2.81 Å"}, "shortest_distances_of_other_pairs_Å": {"Y–Y": 3.91, "Cu–Cu": 3.91}, "lowest_mixture_of_other_formulas": [{"formula": "YCu3S3", "space_group": "R-3", "share_of_atoms": 0.583, "formation_energy_eV_per_atom": -1.014, "structure_is_from": "the Materials Project"}, {"formula": "Y2S3", "space_group": "Ia-3", "share_of_atoms": 0.417, "formation_energy_eV_per_atom": -2.408, "structure_is_by_analogy": true}], "energy_above_that_mixture_meV_per_atom": -3}, "measured": ["Measured on YCuS2 (Pnma): volume 21.06 Å³/atom (diffraction)."], "structure": {"cell": {"a": 3.911, "c": 6.115}, "sites": [["Y", "1a", 0, 0, 0], ["Cu", "1b", "1/3", "2/3", 0.3918], ["S", "1b", "1/3", "2/3", 0.7656], ["S", "1c", "2/3", "1/3", 0.273]], "relaxed_in": "r²SCAN", "before_relaxation": {"source": "a calculated one from the Alexandria database", "space_group": "P3m1", "cell": {"a": 3.929, "c": 6.141}, "sites": [["Y", "1a", 0, 0, 0], ["Cu", "1b", "1/3", "2/3", 0.3904], ["S", "1b", "1/3", "2/3", 0.7659], ["S", "1c", "2/3", "1/3", 0.2733]]}}, "notes_on_the_results": {"notes": ["Through its 6 S, Y shares edges with 6 Y and 3 Cu, and corners with 6 Cu. Through its 4 S, Cu shares edges with 3 Y, and corners with 6 Y and 6 Cu (Cu–S–Cu 111°).", "The crystal lies 5 meV per atom above another structure of this formula, one from the Materials Project in space group Pnma. That structure has a formation energy of −1.603 eV per atom and 20.7 Å³ per atom, and is listed with 16 atoms in its primitive cell. On its own mesh of k-points, that structure's gap is 1.9 eV in r²SCAN. The Materials Project or the COD lists a sample in that space group.", "The Y₂S₃ in the mixture lies 9 meV per atom below a measured form, which is in space group P2_1/m (COD 4030479).", "No moments survive from a start with parallel spins.", "The band gap is indirect, from Γ to L. The least direct gap lies at L."]}, "run_times": {"relaxation_and_ground_state": ["The learned potential PET-MAD, first guess at the structure, which DFT may not use (4 atoms): 13 s on 4 vCPUs (AMD EPYC).", "r²SCAN single point, 2 runs (4 atoms): 5 s (144 k-points, spin-polarised) and 5 s (450 k-points) on 4 vCPUs (AMD EPYC).", "r²SCAN relaxation (4 atoms, 144 k-points, 5 steps): 8 s on 4 vCPUs (AMD EPYC).", "r²SCAN single point with band energies, 3 runs (4 atoms, 144 k-points): from 4 s (bands at 12 k-points) to 7 s (bands at 100 k-points) on 4 vCPUs (AMD EPYC), summing to 16 s.", "Together these used 3.1 vCPU-minutes."]}}